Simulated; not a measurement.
{"formula": "K2PdBr5", "space_group": "I4mm", "property": "band gap", "method": {"name": "HSE06, without phonons or spin–orbit coupling", "program": "dft", "known_error": "In our one test on a magnet of a 4d or 5d metal HSE06's gap was about 2 eV wider than the measured one, and in 44 magnetic insulators of 3d metals it missed by 0.7 eV on average."}, "notes": ["Whether the gap is direct is judged in the zone of the magnetic cell, which is twice as large as the crystal's primitive cell and folds its bands.", "The remaining notes are on the crystal's structure and ground state.", "r²SCAN+rVV10 can choose the wrong magnetic order, or give one to a crystal that really has none."], "structure": {"cell": {"a": 7.562, "c": 8.998}, "sites": [["K", "4b", 0, 0.5, 0], ["Pd", "2a", 0, 0, 0.2324], ["Br", "2a", 0, 0, 0.9492], ["Br", "8c", 0.2302, 0.2302, 0.2533]], "relaxed_in": "r²SCAN+rVV10", "starting_structure": "a calculated one from the Alexandria database"}, "values": {"band_gap_eV": 0.95, "gap_type": "indirect", "least_direct_gap_eV": 1.28, "sizes_of_the_largest_moments_within_atomic_spheres_μB": {"Pd": 0.41, "Br": 0.25}}, "ground_state": {"method": "r²SCAN+rVV10", "program": "dft", "energy_above_hull_meV_per_atom": 66, "band_gap_eV": 0.19, "magnetic_order": "antiferromagnetic"}, "run_times": {"this_property": ["HSE06 single point with band energies, 2 runs (16 atoms, 3×3×3 k-mesh, spin-polarised): 86 s (bands at 5 k-points) and 1.8 min (bands at 6 k-points) on 16 vCPUs (Intel Xeon).", "HSE06 single point with band energies (16 atoms, 3×3×3 k-mesh, bands at 6 k-points, spin-polarised): 59 s on 32 vCPUs (Intel Xeon).", "PBEsol+U single point, 6 runs (16 atoms, 8 k-points, spin-polarised): 8 to 17 s each on 4 vCPUs (Intel Xeon), summing to 74 s.", "PBEsol+U search for the lowest filling of the orbitals (16 atoms, 8 k-points, spin-polarised, light settings): 10 s on 4 vCPUs (Intel Xeon).", "Together these used 88 vCPU-minutes."]}}